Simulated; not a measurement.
{"formula": "LaGeS3", "space_group": "P2_1/c", "property": "surface energy and band edges", "of": {"face": "(0 1 0)", "termination": "half a plane of S, with half a plane of S at 1.01 Å, La at 1.49 Å, Ge at 1.66 Å, S at 2.30 Å, S at 2.61 Å, Ge at 3.25 Å, La at 3.42 Å and 2 S at 3.86 Å beneath it as cut"}, "method": {"name": "r²SCAN on a slab, with HSE06 for the band edges that are marked so", "program": "dft", "known_error": "In our tests on ten faces, ionisation energies were on average 0.4 eV off in HSE06 and 0.8 in r²SCAN, and up to 1.1 and 1.7 too low (MgO), and seven faces' affinities 0.3 and 0.4 eV off on average, and up to 0.9 and 1.2; the surface energy is untested."}, "notes": ["The cut isn't flat, but goes round some atoms.", "The cut breaks 12.7 La–S (2.99 to 3.21 Å) bonds per nm², for the two new faces together.", "The slab is bare and stoichiometric. A learned potential (PET-OMat) chose its cut and starting positions, from which r²SCAN relaxed it, with its middle held. A reconstruction may have been missed.", "The remaining notes are on the crystal's structure and ground state.", "The gap in r²SCAN is typically 20 to 30% too narrow, by our tests."], "values": {"surface_energy_J_per_m2": 0.49, "ionisation_energy_eV": 6.18, "electron_affinity_eV": 3.87, "ionisation_energy_hse06_eV": 6.52, "electron_affinity_hse06_eV": 3.63, "gap_at_face_eV": 2.31, "tensile_surface_stress_averaged_over_directions_N_per_m": 0.0, "outer_atoms_move_out_from_slab_middle_A": {"S": 0.05}}, "structure": {"cell": {"a": 6.782, "b": 7.669, "c": 11.247, "beta": 124.44}, "sites": [["La", "4e", 0.2139, 0.1254, 0.2528], ["Ge", "4e", 0.1502, 0.604, 0.0711], ["S", "4e", 0.0697, 0.1801, 0.9298], ["S", "4e", 0.2921, 0.6878, 0.9452], ["S", "4e", 0.4193, 0.0198, 0.777]], "relaxed_in": "r²SCAN", "starting_structure": "a calculated one from the Alexandria database", "slab": {"atoms": 60, "thickness_A": 23.0, "surface_cell": {"a": 6.78, "b": 9.28, "gamma": 92.6}}}, "ground_state": {"method": "r²SCAN", "program": "dft", "energy_above_hull_meV_per_atom": 21, "magnetic_order": "none"}, "run_times": {"this_property": ["The learned potential PET-OMat, first guess at the structure, which DFT may not use (20 atoms): 13 s on 4 vCPUs (AMD EPYC).", "The learned potential PET-OMat, screening and relaxations of candidate slabs, 3 runs (at most 128 atoms): from 72 s (1 face) to 6.5 min (15 faces) on 16 vCPUs, summing to 9.5 min.", "r²SCAN relaxation in a fixed cell, 7 runs (cell with vacuum): from 17 s (40 atoms, 6 k-points, 6 steps) to 1.7 min (60 atoms, 30 k-points, 5 steps) on 16 vCPUs, summing to 4.5 min.", "r²SCAN single point, 8 runs: from 22 s (40 atoms, 9 k-points, cell with vacuum) to 3.1 min (60 atoms, 64 k-points, cell with vacuum) on 16 vCPUs, summing to 6.5 min.", "r²SCAN single point, 4 runs: from 28 s (20 atoms, 30 k-points) to 60 s (40 atoms, 4 k-points, cell with vacuum) on 4 vCPUs (Intel Xeon), summing to 3.0 min.", "r²SCAN single point with band energies, 2 runs (60 atoms, cell with vacuum): 34 s (6 k-points, bands at 14 k-points) and 2.0 min (9 k-points, bands at 17 k-points) on 16 vCPUs.", "r²SCAN single point with band energies, 2 runs (20 atoms, bands at 1 k-point): 25 s (18 k-points) and 31 s (24 k-points) on 4 vCPUs (Intel Xeon).", "HSE06 single point with band energies (20 atoms, 24 k-points, bands at 1 k-point): 19 s on 32 vCPUs (Intel Xeon).", "HSE06 single point, 3 runs (40 atoms, cell with vacuum): from 30 s to 1.8 min (both of those: 4 k-points) on 16 vCPUs, summing to 3.4 min.", "Together these used 7.5 vCPU-hours.", "These runs were for 3 cuts of its faces together."]}}